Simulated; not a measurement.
{"formula": "BaWO4", "space_group": "I4_1/a", "property": "point defect", "of": {"defect": "Cl on O's site"}, "method": {"name": "r²SCAN supercell at one k-point, searched from several starting structures in PBEsol, relaxed in VASP, given its energies by single points in our DFT code, corrected for its size, and set against HSE06's band edges", "program": "VASP 6.6.1 for the supercells' structures, with our DFT code for their energies, our DFT code for the band edges and the permittivity, and pydefect 0.10.1 for the correction", "known_error": "Twenty donors' levels were 0.15 eV from measured ones on average, but the seven deeper than 0.1 eV were 0.4 off and the worst 1.4; formation energies were 0.5 eV off for Schottky and Frenkel pairs, nearly all in halides, and a like calculation of neutral oxygen vacancies was 0.8 eV off. All those tests but the oxygen vacancies' had VASP's energies for the supercells, and not our DFT code's. The cells weren't relaxed again in our DFT code, which would usually change the energies only slightly. A capture's relaxation and emission peak are more sensitive to that."}, "notes": ["Charges from +1 to −1 were calculated, in a supercell of 60 atoms whose images lie 10.9 Å apart. There, at one mean-value k-point, away from Γ, VASP relaxed eight defect structures with PBEsol, and then, with r²SCAN, the best at each charge that the defect held. A relaxation stops, often at its first step in the second functional, once it is predicted to gain under 4 meV more in the first or 8 meV in the second, and that gain is counted. One that runs out of steps may have up to 50 meV left. The size correction (after Kumagai and Oba) uses a static permittivity of 7.6 to 9.2 by axis.", "The remaining notes are on the crystal's structure and ground state.", "In a wide-gap oxide of Ti, V, Nb, Ta, Mo or W, the gap in r²SCAN is typically 0 to 15% below the measured edge of absorption, by our tests."], "caution": "Some of these results are doubtful; see the notes after them.", "values": {"host_band_gap_eV": 6.32, "stable_charges": [1, 0, -1], "transition_levels": [{"charges": "+1/0", "above_valence_band_eV": 4.1, "below_conduction_band_eV": 2.22}, {"charges": "0/-1", "above_valence_band_eV": 5.42, "below_conduction_band_eV": 0.9}], "formation_energy_with_fermi_level_at_valence_band_top_eV": {"+1": -2.02, "0": 2.08, "-1": 7.5}, "formation_energy_with_fermi_level_in_mid_gap_eV": 1.14, "growth_for_these_energies": {"favours_the_defect": "most", "chemical_potentials_from_elements_at_0_K_eV": {"Cl": -2.11, "O": -3.15}, "in_equilibrium_with": ["elemental W", "solid BaCl₂ from the Materials Project", "solid BaW₃O₉ from Alexandria"]}, "unpaired_electrons": {"+1": 0, "0": 1, "-1": 0}, "capture_of_a_carrier": {"charge_before": 0, "captures": "hole", "zero_phonon_line_eV": 4.1, "relaxation_energy_eV": 1.17, "mean_phonon_energy_meV": 62, "huang_rhys_factor": null, "classical_barrier_to_nonradiative_capture_eV": 1.83, "emission_peak_if_radiative_eV": 2.93, "emission_width_at_300_K_eV": 0.69}}, "structure": {"origin_choice": 2, "cell": {"a": 5.643, "c": 12.684}, "sites": [["Ba", "4a", 0, 0.25, 0.125], ["W", "4b", 0, 0.25, 0.625], ["O", "16f", 0.125, 0.0196, 0.7036]], "relaxed_in": "r²SCAN", "starting_structure": "a calculated one from the Materials Project"}, "ground_state": {"method": "r²SCAN", "program": "our DFT code", "energy_above_hull_meV_per_atom": 0, "magnetic_order": "none"}, "notes_on_the_results": {"notes": ["Aligned by the mean electrostatic potential, HSE06's valence-band top lies 0.71 eV below r²SCAN's, and its conduction-band bottom 0.42 eV above r²SCAN's, whose gap is 5.19 eV with the supercell's settings. These values leave out spin–orbit coupling, which narrows the ground state's gap by 0.05 eV. Unless it is said below, a deep level stays put while those edges move, so its depth changes by that edge's shift.", "The formation energies and levels are from single points in our DFT code with r²SCAN, at the same k-point, on the structures that VASP relaxed: the perfect cell's and the defect's at charges of +1, 0 and −1. The elements' energies are our DFT code's too, as the chemical potentials are. The structures, the spins, the orbitals that decide which states count and the relaxation that follows a capture are VASP's. So are r²SCAN's own gap and band edges above, and the energy by which the perfect crystal traps a carrier, which therefore compares only roughly with the energies here.", "At a charge of +1, it has 1 W at 2.37 Å and 2 Ba at 3.08 Å, where O had 1 W at 1.78 Å and 2 Ba at 2.75 to 2.79 Å, and lies 0.3 Å off the site, and one W atom has moved 0.8 Å away from the defect's site. At a charge of 0, with one unpaired electron and 85% of the atoms' spin on one W, it has 1 W at 2.44 Å and 2 Ba at 3.07 to 3.12 Å, where O had 1 W at 1.78 Å and 2 Ba at 2.75 to 2.79 Å, and lies 0.3 Å off the site, and one W atom has moved 1.0 Å away from the defect's site. At a charge of −1, it has 1 W at 2.54 Å, 2 O at 2.96 to 3.00 Å and 2 Ba at 3.06 Å, where O had 1 W at 1.78 Å, 2 Ba at 2.75 to 2.79 Å and 2 O at 2.89 to 2.96 Å, and lies 0.3 Å off the site, and one W atom has moved 1.0 Å away from the defect's site.", "At a charge of 0 the defect can capture a hole from the valence-band top, which frees 4.10 eV. The atoms then move, by 4.8 amu^½ Å in mass-weighted distance, and give 1.17 eV to phonons, so the emission peaks at 2.93 eV. Of that relaxation, 0.32 eV is the correction for the cell's size, mostly for the ions' polarisation beyond it. The motion and its forces are only those within the cell. By the forces that set off that motion, the phonons' mean energy is 62 meV, and so the Huang–Rhys factor is 19. That makes the band 0.63 eV wide at half its height in the cold, and 0.69 eV at 300 K. The two states' parabolas cross 1.8 eV up, which is the classical barrier to capture without light. Any error in HSE06's gap passes into these energies. Stiff modes rule the phonons' mean energy, and far softer ones the atoms' motion, so that Huang–Rhys factor can't be trusted. The hole is taken from its band's edge, though by this method it first traps itself in this crystal, by 0.60 eV, which would lower the zero-phonon line by as much. In our tests in GaN, this method's emission peaks were 0.15 to 0.9 eV too low.", "Cl₂ and O₂ are taken as no richer than at 1000 K and 1 bar, and all else is at 0 K. With the Fermi level less than 2.02 eV above the valence-band top its energy is below zero, so it would form until it had pushed the Fermi level back.", "By this method, the last electron at a charge of −1 is bound hardly more deeply, if at all, than one that traps itself in the perfect crystal, which gains 1.01 eV with its self-interaction avoided. So it may belong or pass to the host, and that charge may not be stable. Only the nearest neighbours are listed, so longer bonds may be left out. In such a compound of W, HSE06's gap may be too wide as well as too narrow, and the levels' depths err with it. The edges' error also passes into the formation energies of charged states, and of those with a shallow or localised carrier."]}, "run_times": {"this_property": ["Our DFT code, r²SCAN single point, 5 runs: from 6 s (12 atoms, 4×4×4 k-mesh) to 58 s (60 atoms, 1 k-point, spin-polarised) on 4 vCPUs, summing to 2.5 min.", "Our DFT code, HSE06 single point with band energies (12 atoms, 32 k-points, bands at 3 k-points): 44 s on 16 vCPUs (AMD EPYC).", "Our DFT code, r²SCAN single point with band energies (12 atoms, 5×5×5 k-mesh, bands at 4 k-points): 7 s on 4 vCPUs (AMD EPYC).", "Our DFT code, r²SCAN DFPT Γ-point phonons, permittivity and Born charges with their ground state (12 atoms, 4×4×4 k-mesh, further k-points of its own for the field's response): 21 s on 16 vCPUs (AMD EPYC).", "pydefect, finite-size charge corrections, 9 runs: 2 to 3 s each on 4 vCPUs (AMD EPYC), summing to 25 s.", "Its runs, timed or not, include those on the perfect crystal, and any on an element, but not those behind its hull of competing phases."]}}